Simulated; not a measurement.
{"formula": "RbOH·H2O", "space_group": "Cmc2_1", "property": "point defect", "of": {"defect": "Rb vacancy"}, "method": {"name": "HSE06 supercell at one k-point, with the atoms held where r²SCAN left them after a search in PBEsol, and corrected for its size", "program": "VASP 6.6.1, with our DFT code for the band gap and the permittivities, and pydefect 0.10.1 for the correction", "known_error": "This sort of defect wasn't checked systematically, but donors' levels deeper than 0.1 eV were 0.3 eV from measured ones on average, and anion vacancies' 0.5 eV; it binds localised holes less deeply than our study in r²SCAN, by up to 2 eV in the widest gaps."}, "notes": ["Charges from +1 to −1 were calculated, in a supercell of 72 atoms whose images lie 10.3 Å apart. There, at one mean-value k-point, away from Γ, VASP relaxed five defect structures with PBEsol, and then, with r²SCAN, the best at each charge that the defect held. A relaxation stops, often at its first step in the second functional, once it is predicted to gain under 4 meV more in the first or 8 meV in the second, and that gain is counted. One that runs out of steps may have up to 50 meV left. The size correction (after Kumagai and Oba) uses a static permittivity of 5.1 to 8.0 by axis.", "The remaining notes are on the crystal's structure and ground state.", "The gap in r²SCAN is typically 20 to 30% too narrow, by our tests."], "caution": "Some of these results are doubtful; see the notes after them.", "structure": {"cell": {"a": 4.225, "b": 10.909, "c": 5.973}, "sites": [["Rb", "4a", 0, 0.1526, 0], ["O", "4a", 0, 0.1592, 0.4905], ["O", "4a", 0, 0.4666, 0.1015], ["H", "4a", 0, 0.4892, 0.2582], ["H", "8b", 0.1914, 0.1088, 0.5355]], "relaxed_in": "r²SCAN", "starting_structure": "a calculated one from the Materials Project"}, "values": {"host_band_gap_eV": 6.14, "stable_charges": [0, -1], "further_charges_may_be_stable": true, "transition_levels": [{"charges": "0/-1", "above_valence_band_eV": 1.45, "below_conduction_band_eV": 4.69}]}, "ground_state": {"method": "r²SCAN", "program": "our DFT code", "energy_above_hull_meV_per_atom": 0, "magnetic_order": "none"}, "notes_on_the_results": {"notes": ["VASP then ran HSE06 on two of the defect's structures and on the perfect cell, with the atoms held. Those are the states that were stable in r²SCAN or might become so, and the hybrid hasn't tested any other charge. The valence-band top is the perfect cell's highest level, moved by r²SCAN's step from its k-point to the true top, and the gap of 6.1 eV is HSE06's by our DFT code.", "As the Fermi level rises through the gap, the defect's charge goes from 0 to −1. (0/−1) lies 1.45 eV above the valence-band top and 4.69 eV below the conduction-band bottom. No positive state was found to be stable in the gap (but no starting structure put a second hole into the first one's distortion).", "Counting from the valence-band top, the study from r²SCAN's energies, in the same gap, has (0/−1) at 2.32 eV. That study's energy at a charge of 0 isn't plain r²SCAN's, whose self-interaction tends to spread a carrier. The trapped hole's energy is taken from its orbital, as calculated in the same structure without that carrier.", "At a charge of −1, its 12 nearest H (at first 2.92 to 3.33 Å away) move by under 0.05 Å on average, and its 10 nearest O (at first 2.93 to 3.48 Å away) move about 0.1 Å outwards. At a charge of 0, with one unpaired electron and 96% of the atoms' spin on one O, its 12 nearest H (at first 2.92 to 3.33 Å away) move by up to 0.3 Å outwards and 0.2 Å inwards, and its 10 nearest O (at first 2.93 to 3.48 Å away) move by up to 0.3 Å outwards.", "At a charge of 0, HSE06 leaves a force of 0.9 eV/Å, net of any in the perfect cell, on an atom, so that state might gain up to some tenths of an eV by relaxing. With self-interaction taken out, the study in r²SCAN traps a hole 2.32 eV from the valence-band top, at a charge of 0. Methods can differ by half an eV or more on such a carrier, even on one structure.", "HSE06 often makes so wide a gap too narrow, by a few tenths of an eV or, in the widest, by over 2 eV, so levels may lie further from one edge or both than is given, and one just inside the true gap may be missed.", "Another form of this crystal is 1 meV per atom lower, so this one may be unstable to a distortion that this supercell can't hold."]}, "run_times": {"this_property": ["Our DFT code, r²SCAN single point (12 atoms, 80 k-points): 7 s on 4 vCPUs (Intel Xeon).", "Our DFT code, HSE06 single point with band energies (12 atoms, 48 k-points, bands at 1 k-point): 20 s on 16 vCPUs (Intel Xeon).", "Our DFT code, r²SCAN single point with band energies (12 atoms, 144 k-points, bands at 4 k-points): 13 s on 4 vCPUs (Intel Xeon).", "Our DFT code, r²SCAN DFPT Γ-point phonons, permittivity and Born charges with their ground state (12 atoms, 80 k-points, further k-points of its own for the field's response): 17 s on 16 vCPUs (AMD EPYC).", "pydefect, finite-size charge corrections, 14 runs: 2 to 3 s each on 4 vCPUs, summing to 36 s.", "Its runs, timed or not, include those on the perfect crystal, and the semilocal search for the defect's structures."]}}